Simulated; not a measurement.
{"material": "amorphous Ge₀.₉Y₀.₁O₁.₉₅ on GaN", "family": "amorphous insulators on GaN and silicon carbide", "design": {"channel": "GaN", "host": "Ge", "guest": "Y", "share": 0.1, "nitrogen": 0}, "what": "one cell of amorphous Ge₀.₉Y₀.₁O₁.₉₅", "formula": "Y4Ge34O74", "method": "Quenched from the melt with the learned potential PET-MAD, which also gave the vibrations, and relaxed with its cell in r²SCAN (our DFT code). The gap with vibrations is from one snapshot, so its difference from the gap at rest is noisy. A gap is at Γ. It passes over one filled level for every 20 anions, and up to as many empty ones that are spread over fewer than ten atoms. The optical permittivity is from r²SCAN in VASP.", "check_against_measurements": {"summary": "Barriers for holes were compared with 18 photoemission values from three groups, mostly of simple oxides on GaN. A change of insulator within one group's values was 0.63 eV off, against 1.03 eV for predicting no change, but among the metal oxides alone it was hardly better than predicting no change. Barriers for electrons failed the same check (1.6 eV off, no better than no change), and oxynitrides, the interface's own dipole and the other properties are unchecked.", "properties": {"barrier for holes": {"bar": "missed, with an error in a change of 0.63 eV, where 0.5 was allowed and predicting no change gives 1.03", "least_change_taken_as_resolved": "0.65 eV"}}, "failed": {"barrier for electrons": "an error in a change of 1.63 eV, against a bar of 0.50 and 1.60 for predicting no change"}}, "known_limit": "Against 12 measured cases on GaN and SiC, ten of this method's conduction edges were within about 0.8 eV, as often high as low. MgO's was about 3 eV too low, and that of an oxide of Al and Ti 1.5 eV too high. So a change in the barrier for electrons between insulators was no better than predicting none.", "caveats": ["By our own rule, a cell is partly crystallised if its cations' strongest Bragg peak is over half a perfect crystal's. Glassy ones have 0.15 to 0.4 of it, and some lie between.", "The hybrid's gaps of these glasses can miss those of real films by about 2 eV either way. Silica's is 9.9 eV against a measured 8.9 (Afanas'ev and Stesmans, 2000), and MgO's barriers on GaN are 2.3 eV for holes and 0.1 for electrons, against a measured 1.2 and 2.8 (Supardan and colleagues, 2019)."], "quench_ps": 14.4, "partly_crystallised": false, "density_g_cm3": 3.795, "optical_permittivity_zz": 2.755, "gap_ev": {"r2scan": 3.56, "hse06": 4.721, "dielectric_dependent_pbe0": 6.668, "dielectric_dependent_pbe0_with_vibrations": 5.913}, "cations": {"Ge": {"anions_around": 4.147, "median_bond_angstrom": 1.759}, "Y": {"anions_around": 6.5, "median_bond_angstrom": 2.378}}, "largest_force_left_ev_angstrom": 0.048, "structure_from_learned_potential": {"lattice_angstrom": [[12.105, 0.0, 0.0], [0.0, 12.105, 0.0], [0.0, 0.0, 12.105]], "sites_fractional": [["Ge", 0.2162, 0.7836, 0.4401], ["O", 0.9213, 0.7562, 0.6149], ["Y", 0.3767, 0.3893, 0.0488], ["O", 0.6942, 0.4459, 0.4709], ["O", 0.6723, 0.2947, 0.2837], ["Ge", 0.5352, 0.1825, 0.9028], ["Ge", 0.6832, 0.4897, 0.1098], ["O", 0.7584, 0.9015, 0.1637], ["O", 0.9434, 0.4986, 0.1733], ["O", 0.6745, 0.1605, 0.9069], ["O", 0.0797, 0.8258, 0.3982], ["Ge", 0.5361, 0.263, 0.3148], ["Y", 0.3919, 0.0184, 0.3713], ["O", 0.8862, 0.3931, 0.8643], ["O", 0.8624, 0.453, 0.6347], ["O", 0.1386, 0.1698, 0.6339], ["O", 0.1003, 0.4838, 0.0014], ["Y", 0.8118, 0.2433, 0.9826], ["O", 0.9384, 0.0051, 0.4838], ["Ge", 0.2506, 0.6524, 0.2211], ["O", 0.7246, 0.5195, 0.2459], ["O", 0.5165, 0.1309, 0.264], ["Ge", 0.6502, 0.887, 0.0648], ["Ge", 0.7938, 0.9907, 0.4639], ["O", 0.3249, 0.7456, 0.1377], ["O", 0.0843, 0.4755, 0.3677], ["O", 0.6946, 0.6088, 0.0257], ["O", 0.3397, 0.9227, 0.7179], ["O", 0.4325, 0.0916, 0.8569], ["O", 0.7124, 0.6421, 0.5715], ["Ge", 0.8691, 0.7605, 0.7518], ["Ge", 0.253, 0.8447, 0.0572], ["O", 0.5725, 0.9531, 0.7228], ["O", 0.7566, 0.8441, 0.7287], ["O", 0.4358, 0.7185, 0.5886], ["Ge", 0.0157, 0.7942, 0.9648], ["Ge", 0.7995, 0.5255, 0.5296], ["O", 0.4755, 0.5339, 0.7474], ["Ge", 0.0593, 0.9853, 0.1275], ["O", 0.5021, 0.86, 0.8951], ["O", 0.1158, 0.647, 0.1759], ["O", 0.5339, 0.5157, 0.12], ["Ge", 0.4001, 0.9506, 0.8495], ["Ge", 0.333, 0.7857, 0.6622], ["O", 0.4887, 0.5438, 0.3937], ["O", 0.4483, 0.6318, 0.9625], ["Ge", 0.0409, 0.3985, 0.895], ["Ge", 0.8196, 0.7354, 0.5157], ["Ge", 0.0298, 0.5761, 0.0861], ["Ge", 0.423, 0.3933, 0.7719], ["O", 0.231, 0.3072, 0.0945], ["Ge", 0.039, 0.962, 0.3922], ["O", 0.3336, 0.1622, 0.4965], ["O", 0.3193, 0.5231, 0.2073], ["Ge", 0.5559, 0.6507, 0.055], ["Ge", 0.1864, 0.1563, 0.4997], ["Ge", 0.7381, 0.4096, 0.3361], ["O", 0.1682, 0.9006, 0.1635], ["Ge", 0.4698, 0.0853, 0.1283], ["O", 0.1501, 0.4056, 0.6007], ["O", 0.5233, 0.9879, 0.4825], ["O", 0.1602, 0.0397, 0.4178], ["O", 0.5657, 0.7796, 0.1178], ["O", 0.9777, 0.8128, 0.8284], ["O", 0.1233, 0.3004, 0.823], ["O", 0.976, 0.9193, 0.0306], ["O", 0.4719, 0.2072, 0.0437], ["O", 0.0032, 0.2877, 0.9961], ["O", 0.3177, 0.8703, 0.4004], ["O", 0.7709, 0.8472, 0.4426], ["O", 0.3092, 0.9403, 0.9667], ["O", 0.975, 0.9883, 0.2543], ["O", 0.589, 0.709, 0.778], ["O", 0.041, 0.5086, 0.7903], ["Ge", 0.8997, 0.5039, 0.7665], ["O", 0.3664, 0.0095, 0.1851], ["O", 0.5214, 0.1556, 0.65], ["Y", 0.5278, 0.5718, 0.5663], ["O", 0.7267, 0.0528, 0.5719], ["O", 0.0292, 0.2861, 0.2232], ["O", 0.7106, 0.8613, 0.9371], ["O", 0.8294, 0.6259, 0.7917], ["O", 0.2102, 0.7724, 0.5843], ["O", 0.8735, 0.6174, 0.4429], ["O", 0.9503, 0.6758, 0.0186], ["O", 0.4402, 0.3521, 0.25], ["O", 0.8764, 0.3825, 0.3673], ["O", 0.5205, 0.2659, 0.4543], ["O", 0.3306, 0.7133, 0.7892], ["O", 0.8452, 0.1238, 0.1149], ["Ge", 0.988, 0.4113, 0.2794], ["Ge", 0.3913, 0.4706, 0.3257], ["O", 0.3277, 0.2807, 0.6995], ["O", 0.5812, 0.0141, 0.0699], ["O", 0.3057, 0.419, 0.4315], ["O", 0.1574, 0.772, 0.9731], ["Ge", 0.5829, 0.0317, 0.6027], ["O", 0.7227, 0.3655, 0.0621], ["Ge", 0.1007, 0.255, 0.1006], ["Ge", 0.8184, 0.0241, 0.2082], ["Ge", 0.6309, 0.8481, 0.8099], ["Ge", 0.1818, 0.2969, 0.6946], ["O", 0.1115, 0.1111, 0.0937], ["O", 0.4759, 0.3844, 0.6248], ["O", 0.333, 0.4224, 0.8813], ["O", 0.7663, 0.057, 0.3381], ["Ge", 0.4601, 0.6589, 0.8213], ["O", 0.1325, 0.2618, 0.4195], ["O", 0.521, 0.3179, 0.8524], ["Ge", 0.4393, 0.2488, 0.5764], ["Ge", 0.1662, 0.3977, 0.4567], ["O", 0.2433, 0.6612, 0.3653]]}, "structure_after_r2scan": {"lattice_angstrom": [[12.094, -0.582, -0.327], [-0.582, 12.065, -0.024], [-0.327, -0.024, 12.057]], "sites_fractional": [["Ge", 0.1943, 0.7932, 0.4532], ["O", 0.9112, 0.7763, 0.6267], ["Y", 0.3829, 0.3826, 0.0242], ["O", 0.7143, 0.4222, 0.4473], ["O", 0.6573, 0.3052, 0.2513], ["Ge", 0.5294, 0.189, 0.8996], ["Ge", 0.6927, 0.4964, 0.1027], ["O", 0.7487, 0.9107, 0.1736], ["O", 0.9615, 0.4618, 0.1458], ["O", 0.6666, 0.1707, 0.9043], ["O", 0.0614, 0.8345, 0.4069], ["Ge", 0.5279, 0.2714, 0.3041], ["Y", 0.4096, 0.0115, 0.3814], ["O", 0.889, 0.3977, 0.8712], ["O", 0.8387, 0.4522, 0.6436], ["O", 0.124, 0.1766, 0.596], ["O", 0.1253, 0.4771, 0.9899], ["Y", 0.8113, 0.2543, 0.9867], ["O", 0.9468, 0.0113, 0.4904], ["Ge", 0.2542, 0.6638, 0.2318], ["O", 0.7614, 0.5194, 0.2338], ["O", 0.4752, 0.1433, 0.2484], ["Ge", 0.6377, 0.8903, 0.0725], ["Ge", 0.8012, 0.9894, 0.4713], ["O", 0.3243, 0.7645, 0.1526], ["O", 0.1023, 0.4649, 0.351], ["O", 0.6931, 0.6212, 0.0244], ["O", 0.3089, 0.9096, 0.7404], ["O", 0.4354, 0.0909, 0.8296], ["O", 0.7042, 0.6362, 0.5672], ["Ge", 0.8623, 0.765, 0.7621], ["Ge", 0.2656, 0.8835, 0.0995], ["O", 0.568, 0.9401, 0.7226], ["O", 0.7438, 0.8318, 0.7445], ["O", 0.4128, 0.7375, 0.5993], ["Ge", 0.0267, 0.7907, 0.9726], ["Ge", 0.786, 0.5226, 0.5318], ["O", 0.4406, 0.5259, 0.7275], ["Ge", 0.0459, 0.9723, 0.1386], ["O", 0.4879, 0.8556, 0.8968], ["O", 0.1215, 0.6396, 0.1724], ["O", 0.5439, 0.5084, 0.1256], ["Ge", 0.3949, 0.9516, 0.8577], ["Ge", 0.3052, 0.7769, 0.6757], ["O", 0.5237, 0.5733, 0.3972], ["O", 0.4425, 0.6003, 0.9632], ["Ge", 0.0452, 0.3943, 0.8834], ["Ge", 0.818, 0.7364, 0.5173], ["Ge", 0.0486, 0.5572, 0.0718], ["Ge", 0.4029, 0.3804, 0.7596], ["O", 0.243, 0.2857, 0.0769], ["Ge", 0.038, 0.9734, 0.3956], ["O", 0.3574, 0.1426, 0.5116], ["O", 0.3325, 0.5484, 0.2217], ["Ge", 0.5552, 0.6423, 0.0569], ["Ge", 0.2142, 0.1668, 0.4901], ["Ge", 0.7599, 0.3998, 0.3148], ["O", 0.1587, 0.9099, 0.194], ["Ge", 0.4481, 0.0689, 0.1119], ["O", 0.1408, 0.4141, 0.5845], ["O", 0.5485, 0.9771, 0.4809], ["O", 0.1587, 0.0638, 0.3949], ["O", 0.5561, 0.7712, 0.1196], ["O", 0.9786, 0.8227, 0.8394], ["O", 0.0873, 0.2922, 0.793], ["O", 0.9588, 0.8791, 0.058], ["O", 0.4626, 0.1955, 0.0336], ["O", 0.0089, 0.2795, 0.986], ["O", 0.2949, 0.9008, 0.4502], ["O", 0.7697, 0.8445, 0.4412], ["O", 0.3428, 0.9742, 0.9961], ["O", 0.965, 0.9959, 0.2588], ["O", 0.5633, 0.6998, 0.7839], ["O", 0.0425, 0.511, 0.7833], ["Ge", 0.8985, 0.5076, 0.7711], ["O", 0.3626, 0.9776, 0.1939], ["O", 0.5621, 0.1503, 0.6484], ["Y", 0.5095, 0.6073, 0.573], ["O", 0.7501, 0.0376, 0.5909], ["O", 0.0593, 0.2647, 0.218], ["O", 0.6969, 0.8703, 0.9469], ["O", 0.8292, 0.6238, 0.7949], ["O", 0.1819, 0.7511, 0.5917], ["O", 0.8726, 0.6198, 0.4569], ["O", 0.9757, 0.6511, 0.995], ["O", 0.4307, 0.3668, 0.2737], ["O", 0.8876, 0.3459, 0.3322], ["O", 0.5481, 0.2406, 0.4427], ["O", 0.306, 0.6903, 0.7946], ["O", 0.8359, 0.141, 0.1268], ["Ge", 0.0069, 0.3856, 0.2607], ["Ge", 0.4122, 0.4977, 0.3343], ["O", 0.3016, 0.2856, 0.6873], ["O", 0.5726, 0.0126, 0.0872], ["O", 0.3279, 0.4892, 0.4536], ["O", 0.1697, 0.8253, 0.9872], ["Ge", 0.6048, 0.0205, 0.6094], ["O", 0.7164, 0.3783, 0.0382], ["Ge", 0.1076, 0.2363, 0.0861], ["Ge", 0.8144, 0.0379, 0.2192], ["Ge", 0.618, 0.8416, 0.8175], ["Ge", 0.1597, 0.3009, 0.6752], ["O", 0.0923, 0.0908, 0.0704], ["O", 0.4869, 0.3621, 0.6296], ["O", 0.3165, 0.4153, 0.8669], ["O", 0.7691, 0.0644, 0.3509], ["Ge", 0.4326, 0.6381, 0.8227], ["O", 0.2223, 0.2853, 0.4092], ["O", 0.4981, 0.3247, 0.8625], ["Ge", 0.4808, 0.2326, 0.5674], ["Ge", 0.1945, 0.4175, 0.4529], ["O", 0.235, 0.6856, 0.3716]]}, "run_times": ["r²SCAN and HSE06 on the channel's crystal in our DFT code (4 atoms): 11 s on 16 vCPUs (Intel Xeon).", "melt, quench and vibrations of the glass with PET-MAD, 6 runs (112 atoms): 849 to 1,936 s each on 4 vCPUs (AMD EPYC, Intel Xeon).", "r²SCAN relaxation of the glass in our DFT code, 6 runs (112 atoms): 132 to 622 s each on 16 vCPUs (AMD EPYC, Intel Xeon).", "levels of the glass in our DFT code, once with HSE06 and twice with dielectric-dependent PBE0, 6 runs (112 atoms): 370 to 989 s each on 16 vCPUs (AMD EPYC, Intel Xeon).", "melt and quench of the insulator on the channel with PET-MAD, 10 runs (295 atoms): 772 to 1,711 s each on 16 vCPUs (AMD EPYC, Intel Xeon).", "r²SCAN relaxation of the stack in our DFT code, 10 runs (385 atoms): 399 to 1,379 s each on 16 vCPUs (AMD EPYC, Intel Xeon)."]}